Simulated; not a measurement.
{"formula": "TlCuZrSe3", "space_group": "Cmcm", "property": "spin–orbit splittings at the band edges", "method": {"name": "r²SCAN with spin–orbit coupling", "program": "dft", "known_error": "In our tests on 11 semiconductors with no atom heavier than tellurium, r²SCAN's split-off energies were typically 5% under the measured ones (in Carrier and Wei, arXiv:cond-mat/0403409), while its gaps are usually too narrow, and its spin splittings have had only one test against measurement (Sakano et al., arXiv:1205.3005)."}, "notes": ["The bands, and so the gap, were made self-consistent with spin–orbit coupling, with no atom moved.", "The crystal has an inversion, which with time reversal keeps every level twofold, so no band's spins are split.", "Coordinates of k are in the reciprocal axes of the conventional cell.", "The remaining notes are on the crystal's structure and ground state.", "r²SCAN puts Cu's and Ag's filled d levels too high, so such a compound's gap is typically 0.6 to 1.1 eV too narrow, and can close."], "structure": {"cell": {"a": 3.872, "b": 14.686, "c": 10.185}, "sites": [["Tl", "4c", 0, 0.2509, 0.25], ["Cu", "4c", 0, 0.5356, 0.25], ["Zr", "4a", 0, 0, 0], ["Se", "4c", 0, 0.9341, 0.25], ["Se", "8f", 0, 0.3749, 0.552]], "relaxed_in": "r²SCAN", "starting_structure": "a calculated one from the Materials Project"}, "values": {"r²SCAN_gap_without_the_coupling_eV": 0.54, "r²SCAN_gap_with_the_coupling_eV": 0.5, "valence_top_at": "zone-boundary point k = (0, 1, 0)", "conduction_bottom_at": "Γ", "valence_spin_splitting_meV": 0, "valence_spin_splitting_coefficient_α_eV_Å": 0, "conduction_spin_splitting_meV": 0, "conduction_spin_splitting_coefficient_α_eV_Å": 0}, "ground_state": {"method": "r²SCAN", "program": "dft", "energy_above_hull_meV_per_atom": 0, "magnetic_order": "none"}, "notes_on_the_results": {"notes": ["Without the coupling, the valence edge at the zone-boundary point k = (0, 1, 0) has three levels within 466 meV. With it, the second pair of levels there lies 306 meV lower than the first, and the third 542 meV lower. The closest fit to one threefold level has a split-off energy of 233 meV. That doesn't count as a value, since levels so far apart may be unrelated, and fit by chance.", "Without the coupling, the conduction edge isn't a threefold level that lies clear of the other bands, so it gets no split-off energy."]}, "run_times": {"this_property": ["r²SCAN+SOC single point with band energies (12 atoms, 81 k-points, with a search for the band edges over many further k-points): 20 s on 16 vCPUs (AMD EPYC)."]}}